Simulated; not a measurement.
{"formula": "TiSnF6", "space_group": "Fm-3m", "property": "lattice thermal conductivity", "of": {"temperature_K": 300}, "method": {"name": "harmonic phonons by finite displacements in r²SCAN", "program": "Our DFT code for the forces and phonopy 4.13 for the interpolation, with our own scripts for the force constants and sums", "known_error": "In our tests of r²SCAN, 11 of 136 crystals with a measured structure had an imaginary mode, and in 7 crystals whose lowest mode was at 20i to 73i cm⁻¹, VASP's lay within 9 cm⁻¹ of it."}, "notes": ["The values leave out spin–orbit coupling.", "The remaining notes are on the crystal's structure and ground state.", "The gap of a halide in r²SCAN is typically 25 to 35% too narrow, by our tests."], "caution": "The crystal's structure or ground state is in some doubt; see the notes after the results.", "structure": {"cell": {"a": 8.523}, "sites": [["Ti", "4a", 0, 0, 0], ["Sn", "4b", 0.5, 0.5, 0.5], ["F", "24e", 0.22, 0, 0]], "relaxed_in": "r²SCAN", "starting_structure": "a calculated one, made by putting other elements into a structure from the Materials Project or the Crystallography Open Database and relaxing it with the learned potential PET-OMat"}, "values": {"conductivity_W_per_m_K": null}, "ground_state": {"method": "r²SCAN", "program": "our DFT code", "energy_above_hull_meV_per_atom": 49, "magnetic_order": "none"}, "notes_on_the_results": {"notes": ["No conductivity was calculated, since the Boltzmann equation needs every phonon to be real.", "There are imaginary modes at 6 of the 6 wavevectors that were calculated. The lowest calculated mode is 102i cm⁻¹ at X. It has 81% of its kinetic energy on F and 11% on Ti, and moves the atoms mostly along the wavevector. F moves furthest. So the crystal would distort at 0 K, unless zero-point motion prevents it. Heat can make such a structure stable, which harmonic phonons can't show.", "The remaining notes are on the crystal's structure and ground state.", "The crystal lies 49 meV per atom above another structure of this formula, one from our own calculations in space group P-1."]}, "run_times": {"this_property": ["Our DFT code, r²SCAN single point, 5 runs (8 atoms, 128 k-points): 6 to 18 s each on 4 vCPUs (AMD EPYC), summing to 71 s.", "Our DFT code, r²SCAN single point, 17 runs: from 9 s (16 atoms, 64 k-points) to 25 s (32 atoms, 32 k-points) on 16 vCPUs (AMD EPYC), summing to 4.5 min.", "Our DFT code, r²SCAN DFPT permittivity and Born charges with their ground state (8 atoms, 5×5×5 k-mesh, further k-points of its own for the field's response): 21 s on 4 vCPUs (AMD EPYC).", "phonopy, phonon spectrum and thermal properties from given force constants (8 atoms): 3 s on 4 vCPUs (AMD EPYC).", "phonopy, phonon density of states from given force constants (8 atoms): 2 s on 4 vCPUs (AMD EPYC).", "Together these used 79 vCPU-minutes."]}}